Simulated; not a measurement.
{"formula": "K2BiNpS4", "space_group": "P2/m", "property": "band gap", "method": {"name": "HSE06, without phonons or spin–orbit coupling", "program": "dft", "known_error": "We have no test on such magnets, and in our tests on four magnetic dioxides of actinides HSE06 missed the measured gap by 0.3 eV on average."}, "notes": ["Whether the gap is direct is judged in the zone of the magnetic cell, which is twice as large as the crystal's primitive cell and folds its bands.", "Spin–orbit coupling, which is left out, may narrow this gap.", "In our tests on 266 insulators with bismuth, it took 0.45 eV off the gap in the median, and up to 1.7.", "HSE06 with spin–orbit coupling isn't set up here for magnets.", "The remaining notes are on the crystal's structure and ground state.", "A partly filled 5f shell has several states in r²SCAN, and a calculation can end in one that is up to 0.1 eV per atom above the lowest, with another gap and another ranking of the magnetic orders.", "The ground state's moments on neptunium are the spins alone, without the orbital moments that spin–orbit coupling brings. The real moments on neptunium, and their order, may be quite different, or they may vanish.", "r²SCAN puts the filled 5f levels of neptunium too high and the empty ones too low, so the real gap may be much wider than r²SCAN's.", "The ground state's two gaps alone don't show whether spin–orbit coupling has inverted the bands.", "r²SCAN+rVV10 can choose the wrong magnetic order, or give one to a crystal that really has none."], "caution": "Some of these results are doubtful; see the notes after them.", "structure": {"cell": {"a": 7.167, "b": 4.136, "c": 7.661, "beta": 108.08}, "sites": [["K", "1a", 0, 0, 0], ["K", "1e", 0.5, 0.5, 0], ["Bi", "1f", 0, 0.5, 0.5], ["Np", "1g", 0.5, 0, 0.5], ["S", "2m", 0.2392, 0, 0.7118], ["S", "2n", 0.2652, 0.5, 0.2894]], "relaxed_in": "r²SCAN+rVV10", "starting_structure": "a calculated one from the Alexandria database"}, "values": {"band_gap_eV": 1.72, "gap_type": "indirect", "least_direct_gap_eV": 1.77, "band_gap_with_spin_orbit_eV": null}, "ground_state": {"method": "r²SCAN+rVV10", "program": "dft", "energy_above_hull_meV_per_atom": 0, "band_gap_eV": 0.94, "band_gap_with_spin_orbit_eV": 0.37, "magnetic_order": "antiferromagnetic"}, "notes_on_the_results": {"notes": ["HSE06's state is the lower of two that were found with the d or f orbitals filled differently, by 6 meV per atom."]}, "run_times": {"this_property": ["HSE06 single point with band energies, 2 runs (16 atoms, 18 k-points, bands at 8 k-points, spin-polarised): 14 to 18 min each on 16 vCPUs (Intel Xeon).", "PBEsol+U single point, 2 runs (16 atoms, 6 k-points, spin-polarised): 21 s to 5.7 min each on 4 vCPUs (Intel Xeon).", "PBEsol+U search for the lowest filling of the orbitals (16 atoms, 6 k-points, spin-polarised, light settings): 3.4 min on 4 vCPUs (Intel Xeon).", "Together these used 9.3 vCPU-hours."]}}